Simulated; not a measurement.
{"title": "On α-AlF₃(01-12) at its fivefold site, SOCl₂ hands one Cl to one Al atom, and leaves with one of the surface's halogen atoms", "sort": "barrier of a ligand exchange", "process": "A model of a step in thermal atomic layer etching. Materials and reagents are varied systematically, so this pair needn't be a known or workable etch.", "equation": "F* + SOCl₂ → Cl* + SOFCl", "notation": "A star marks what is bound to the surface. Each gas is the one written molecule, though some would condense or form dimers, as those of Al and Ga do strongly.", "surface": "α-AlF₃(01-12) at its fivefold site. The reacting atom is one of the top Al atoms, chosen for its low coordination. It starts with 5 F as neighbours, of which no F is terminal. Only paths that hand the ligand to that atom were searched.", "series": [{"series": "On fluorides and fluorinated surfaces, SOCl₂ hands one Cl to a metal atom, and leaves with one of the surface's halogen atoms", "what_changes": "the surface", "here": "α-AlF₃(01-12) at its fivefold site"}, {"series": "On surfaces of AlF₃, SOCl₂ hands one Cl to a metal atom, and leaves with one of the surface's halogen atoms", "what_changes": "the face or the site", "here": "α-AlF₃(01-12) at its fivefold site"}, {"series": "On the fivefold site of the (01-12) face of a trifluoride of corner-sharing octahedra, SOCl₂ hands one Cl to a metal atom, and leaves with one of the surface's halogen atoms", "what_changes": "the compound", "here": "AlF₃"}, {"series": "On α-AlF₃(01-12) at its fivefold site, a reagent hands one Cl to one Al atom, and leaves with one of the surface's halogen atoms", "what_changes": "the reagent", "here": "SOCl₂"}], "method": {"slab": "The slab was cut from the crystal, at r²SCAN+rVV10's lattice, as a stoichiometric and nonpolar one whose ending the learned potential PET-MAD chose. Both its sides were relaxed in r²SCAN+rVV10 before its lowest atoms were held. For this record DFT relaxed all but the 56 held atoms of the slab's 192 (Al₄₈F₁₄₄), in a periodic cell of 13.87 by 13.87 Å at 88° (1.92 nm²) that is 27.5 Å high.", "dft": "Plane-wave PAW DFT, with a cutoff of 570 eV (around which the plane waves fade out), the Γ point alone, Gaussian smearing of 0.02 eV and a dipole correction. Each gas is one molecule in a box, at the same cutoff. Structures were converged on r²SCAN+rVV10's own forces, to 0.03 eV/Å unless a doubt says otherwise, by our optimiser, in which a learned potential only chooses the next point. Each energy is then a single point with a search for lower electronic states, magnetic ones included. The values in HSE06-D3(BJ), rev-vdW-DF2 and RPBE are such single points on r²SCAN+rVV10's structures, and not those methods' own minima or saddles. RPBE has no dispersion term, so can put a state that dispersion binds, as it does a large adsorbed molecule, far too high.", "search": "Paths were searched with the potential PET-MAD (PET-MAD-S 1.6, learned from r²SCAN without spin), with D3(BJ) added. From 32 choices of reacting atoms it relaxed 247 poses with the bonds half made, tried to climb from 41 of them to saddles, and drove the bonds from 20 other starts, and found 33 paths, repeats included. The choices were of these sorts: S goes to a terminal F that isn't bonded to that Al atom; S goes to a bridging F of the same Al atom; S goes to a bridging F that isn't bonded to that Al atom. 6 of the lowest paths were then tried in DFT. The record gives one that runs downhill from the gas if there is one, and otherwise the lowest, preferring those without side reactions. Each saddle has a negative curvature in DFT, and was followed down on both sides. A lower path, or another reaction altogether, may exist. Any barrier between the gas and the path's start wasn't searched for in DFT. Where a path's products lie above its saddle, it was ranked mostly by their energy in the potential. The potential also searched for deeper bound states, from about 30 starts in which the ligand had already passed. By the potential, none was deep enough for its rise to the products to exceed the path's largest.", "zero_point_terms": "They are harmonic, from the vibrations of 16 atoms at and around the reacting bonds, with all the others held.", "warnings": "The optimiser's points go through the program's interface for dynamics, which can warn of a trajectory's energy whenever the search jumps to an unrelated structure. A real change of electronic state at a given structure shows against its single point, and is then listed as a doubt."}, "known_errors": ["This sort missed our check against the temperatures at which chlorosilanes begin to exchange Cl for F on fluoride powders, which tests only an order. Over 14 cases, the path's highest point over the free reagent in r²SCAN+rVV10 put 16 of 22 like pairs (73%) in the measured order, where the mark was 75% and chance gives 50%. No other reagent or sort of surface was tested. Si(CH₃)₄, which doesn't react, lay above SiCl₄ on 5 of the 5 fluorides that have both values, where the mark was 5 of 6. No single step's measured barrier was found.", "A search with twice the effort and another seed led DFT to a highest saddle or a product over 0.1 eV lower in 8 of 28 repeated cases (by up to 1.19 eV), and to another sort of outcome in 3. On bare oxides alone, it found a lower one in 4 of 7. A finer k-mesh changed 14 cases' energies by 0.003 eV on average (0.4% of their mean size), and by at most 0.01.", "Molecules and crystals passed our check of the changes between like cases, against measured or tabulated enthalpies, which include the vibrations that these energies lack. r²SCAN+rVV10's mean errors, with their shares of the enthalpies' mean size, were 0.17 eV (5%) for 19 sublimations of halides, 0.10 eV (9%) for 13 gaseous dimers and adducts, 0.31 eV (33%) for 9 gas reactions that each exchange two to four F for Cl (half of it from InF₃ alone) and 0.33 eV (35%) for 4 reactions that form gaseous acetylacetonates. In the first two groups its values mostly lie above the enthalpies. On r²SCAN+rVV10's structures the four shares were 4, 8, 50 and 52% in HSE06-D3(BJ); 11, 10, 39 and 46% in rev-vdW-DF2; 43, 42, 41 and 53% in RPBE; 4, 5, 35 and 24% in ωB97M-V.", "Energies are electronic ones, extrapolated to no smearing, with no zero-point, thermal or entropy terms and no spin–orbit coupling. They hold for this slab and coverage, and the slab's size wasn't varied for this case."], "doubts": ["Some of these results are doubtful; see the notes after them."], "reacting_bonds": {"site_and_mechanism": "S goes to a terminal F that isn't bonded to that Al atom", "bonds_to_form": ["Cl195–Al16", "S193–F178"], "bonds_to_break": ["S193–Cl195"], "bonds_free_to_break_or_stay": ["F178–Al18"]}, "outcome": "One saddle was found on the path. The step's largest rise is from the adsorbed complex to the products apart.", "values": [{"quantity": "barrier", "definition": "The energy of the saddle less that of the adsorbed complex. The path itself starts 0.67 eV above the latter, and no barrier between those two was calculated.", "eV": {"r²SCAN+rVV10": 1.58, "HSE06-D3(BJ)": 1.75, "rev-vdW-DF2": 1.44, "RPBE": 1.42}, "agreement": "The slab's 3 methods with dispersion span 0.31 eV, or 20% of r²SCAN+rVV10's value.", "zero_point_term_to_add_eV": {"r²SCAN+rVV10": -0.04}}, {"quantity": "saddle's energy from the gas", "definition": "The energy of the saddle less that of the reactants apart. It's negative where the saddle lies below the gas's level.", "eV": {"r²SCAN+rVV10": 0.07, "HSE06-D3(BJ)": 0.29, "rev-vdW-DF2": 0.19, "RPBE": 1.05}, "agreement": "The slab's 3 methods with dispersion agree on the sign, and span 0.22 eV. RPBE, without dispersion, has the same sign as r²SCAN+rVV10.", "zero_point_term_to_add_eV": {"r²SCAN+rVV10": 0.0}}, {"quantity": "reverse barrier", "definition": "The energy of the saddle less that of the path's end.", "eV": {"r²SCAN+rVV10": 0.15, "HSE06-D3(BJ)": 0.2, "rev-vdW-DF2": 0.11, "RPBE": 0.1}, "agreement": "The slab's 3 methods with dispersion span 0.09 eV, or 60% of r²SCAN+rVV10's value.", "zero_point_term_to_add_eV": {"r²SCAN+rVV10": -0.01}}, {"quantity": "largest rise", "definition": "Each method's own largest rise from one state to a later one, between the reactants and the products, among the states that it calculated. In r²SCAN+rVV10 it's from the adsorbed complex to the products apart.", "eV": {"r²SCAN+rVV10": 1.81, "HSE06-D3(BJ)": 1.75, "rev-vdW-DF2": 1.61, "RPBE": 1.42}, "agreement": "The slab's 3 methods with dispersion span 0.20 eV, or 11% of r²SCAN+rVV10's value.", "zero_point_term_to_add_eV": {"r²SCAN+rVV10": -0.04}}, {"quantity": "adsorption energy", "definition": "The energy of the adsorbed complex less that of the reactants apart. It's negative where the gas binds, before it reacts. Only places near the reacting sites were searched.", "eV": {"r²SCAN+rVV10": -1.51, "HSE06-D3(BJ)": -1.46, "rev-vdW-DF2": -1.25, "RPBE": -0.37}, "agreement": "The slab's 3 methods with dispersion agree on the sign, and span 0.26 eV, or 17% of r²SCAN+rVV10's value. RPBE, without dispersion, has the same sign as r²SCAN+rVV10.", "zero_point_term_to_add_eV": {"r²SCAN+rVV10": 0.04}}, {"quantity": "reaction energy", "definition": "The energy of the products apart less that of the reactants apart. It's negative where the step releases energy. The surface after was relaxed from this path's end, and may not be in its lowest form.", "eV": {"r²SCAN+rVV10": 0.3, "HSE06-D3(BJ)": 0.23, "rev-vdW-DF2": 0.36, "RPBE": 0.43}, "agreement": "The slab's 3 methods with dispersion agree on the sign, and span 0.13 eV, or 43% of r²SCAN+rVV10's value. RPBE, without dispersion, has the same sign as r²SCAN+rVV10.", "zero_point_term_to_add_eV": {"r²SCAN+rVV10": 0.0}}, {"quantity": "reaction energy before anything leaves", "definition": "The energy of the path's end less that of the reactants apart.", "eV": {"r²SCAN+rVV10": -0.08, "HSE06-D3(BJ)": 0.09, "rev-vdW-DF2": 0.08, "RPBE": 0.94}, "agreement": "The slab's 3 methods with dispersion disagree on the sign, and span 0.17 eV. RPBE, without dispersion, has the opposite sign to r²SCAN+rVV10.", "zero_point_term_to_add_eV": {"r²SCAN+rVV10": 0.02}}, {"quantity": "desorption energy of what leaves", "definition": "The energy of the products apart less that of the path's end. It includes the surface's relaxation afterwards, and no barrier to it was searched for.", "eV": {"r²SCAN+rVV10": 0.38, "HSE06-D3(BJ)": 0.14, "rev-vdW-DF2": 0.29, "RPBE": -0.51}, "agreement": "The slab's 3 methods with dispersion agree on the sign, and span 0.24 eV, or 63% of r²SCAN+rVV10's value. RPBE, without dispersion, has the opposite sign to r²SCAN+rVV10.", "zero_point_term_to_add_eV": {"r²SCAN+rVV10": -0.02}}], "rate_constants": {"about": "log₁₀ of rates in s⁻¹ over one saddle at one site, by harmonic transition-state theory. Each takes its method's energies, and r²SCAN+rVV10's quantum vibrations of the atoms that the zero-point terms cover, with those under 50 cm⁻¹ raised to that. The spread is that of the methods with dispersion. It isn't the whole error, since tunnelling, other paths, anharmonic motion and the other atoms' entropy are left out. None is given where a barrier is too low for the theory, or from a molecule that the method binds by under 3kT. They haven't been checked against measurements, and aren't rates of growth or etching.", "tables": [{"of": "From the gas over the saddle. It's for a free site and an ideal gas at 1 Torr, and holds while adsorbed molecules mostly desorb again. None is given where they would mostly fill the site. The products lie above this saddle, so the whole step can be far slower.", "rates": [{"celsius": 250, "log10_per_second": {"r²SCAN+rVV10": null, "HSE06-D3(BJ)": null, "rev-vdW-DF2": -1.8, "RPBE": -10.1}}, {"celsius": 350, "log10_per_second": {"r²SCAN+rVV10": -0.4, "HSE06-D3(BJ)": -2.2, "rev-vdW-DF2": -1.4, "RPBE": -8.3}, "spread_in_decades": 1.8}]}, {"of": "From the adsorbed complex over the saddle. The molecule can desorb instead, so this doesn't rank gases by how readily they react. The products lie above this saddle, so the whole step can be far slower.", "rates": [{"celsius": 150, "log10_per_second": {"r²SCAN+rVV10": -5.6, "HSE06-D3(BJ)": -7.5, "rev-vdW-DF2": -3.8, "RPBE": -3.6}, "spread_in_decades": 3.7}, {"celsius": 250, "log10_per_second": {"r²SCAN+rVV10": -2.0, "HSE06-D3(BJ)": -3.5, "rev-vdW-DF2": -0.5, "RPBE": -0.4}, "spread_in_decades": 3.0}, {"celsius": 350, "log10_per_second": {"r²SCAN+rVV10": 0.5, "HSE06-D3(BJ)": -0.8, "rev-vdW-DF2": 1.7, "RPBE": 1.8}, "spread_in_decades": 2.5}]}, {"of": "Backwards from the path's end over the saddle. The molecule can desorb instead, so this doesn't rank gases by how readily they react.", "rates": [{"celsius": 150, "log10_per_second": {"r²SCAN+rVV10": 10.8, "HSE06-D3(BJ)": 10.2, "rev-vdW-DF2": 11.3, "RPBE": null}, "spread_in_decades": 1.1}, {"celsius": 250, "log10_per_second": {"r²SCAN+rVV10": 11.2, "HSE06-D3(BJ)": null, "rev-vdW-DF2": 11.5, "RPBE": null}}, {"celsius": 350, "log10_per_second": {"r²SCAN+rVV10": 11.4, "HSE06-D3(BJ)": null, "rev-vdW-DF2": 11.7, "RPBE": null}}]}]}, "notes": ["Once the gas had left, the ligand moved to another atom, from Al16 to Al18.", "The potential also found a route to the products apart with no saddle, whose top it puts at +0.2 eV, so the gas may be able to leave without crossing this one."], "states": {"about": "All of these are r²SCAN+rVV10's, unless a key names another method. An atom's number is its place in the cell, and a bonded neighbour is any atom within about 1.3 times the sum of the covalent radii, which at a saddle can be a mere contact. Energies count from the surface before the step, with any arriving gas far away. An imaginary wavenumber is from DFT's curvature along a direction that the optimiser's model gave, so its size is a lower limit. Stiff vibrations are the harmonic ones above 1300 cm⁻¹, of the atoms around the reacting bonds alone. A slab's gap and edges are those of the whole thin slab at its k-points, surface states and underside included, so they aren't the material's own. Where a molecule has no bound empty level, its LUMO is a state of its box. The dipole is the whole cell's, and is positive where its positive end is on top.", "in_order": [{"state": "the surface before the step", "is": "a minimum", "lengths_Å": {"F178–Al18": 1.66}, "bonded_neighbours_Å": {"Al16": "F102 1.73, F103 1.75, F101 1.76, F100 1.76, F104 1.76", "Al18": "F178 1.66, F65 1.83, F117 1.84, F105 1.85, F104 1.86, F61 1.90", "F178": "Al18 1.66"}, "bader_charges_e": {"Al16": 2.66, "Al18": 2.66, "F178": -0.87}, "gap_eV": {"r²SCAN+rVV10": 6.76, "HSE06-D3(BJ)": 8.19}, "band_edges_from_the_vacuum_eV": {"r²SCAN+rVV10": {"highest_filled": -10.18, "lowest_empty": -3.42}, "HSE06-D3(BJ)": {"highest_filled": -11.36, "lowest_empty": -3.17}}, "dipole_e_Å": 0.0}, {"state": "the arriving gas", "is": "a molecule of SOCl₂", "lengths_Å": {"S193–Cl195": 2.09}, "bonded_neighbours_Å": {"S193": "O194 1.44, Cl195 2.09, Cl196 2.09", "Cl195": "S193 2.09"}, "bader_charges_e": {"S193": 1.76, "Cl195": -0.27}, "homo_lumo_gap_eV": {"r²SCAN+rVV10": 4.44, "HSE06-D3(BJ)": 5.38}}, {"state": "the adsorbed complex", "is": "a minimum off the path, the lowest that was found with the gas whole, which may lie at another site", "energy_eV": -1.51, "lengths_Å": {"S193–Cl195": 2.03, "O194–Al31": 1.89, "S193–Al31": 3.1}, "bonded_neighbours_Å": {"Al31": "F143 1.78, F144 1.79, F141 1.79, F142 1.80, F140 1.81, O194 1.89", "S193": "O194 1.48, Cl196 2.02, Cl195 2.03", "O194": "S193 1.48, Al31 1.89", "Cl195": "S193 2.03"}, "bader_charges_e": {"Al31": 2.66, "S193": 1.75, "O194": -1.39, "Cl195": -0.17, "sum over the atoms from the gas": 0.03}, "gap_eV": {"r²SCAN+rVV10": 4.68, "HSE06-D3(BJ)": 5.74}, "dipole_e_Å": 0.84, "other_bonds_since_the_reactants": "Al31–O194 formed"}, {"state": "the path's start", "is": "a minimum", "energy_eV": -0.84, "lengths_Å": {"Cl195–Al16": 2.44, "S193–F178": 2.58, "S193–Cl195": 2.29, "F178–Al18": 1.68}}, {"state": "the saddle", "is": "a saddle", "energy_eV": 0.07, "lengths_Å": {"Cl195–Al16": 2.2, "S193–F178": 2.19, "S193–Cl195": 3.3, "F178–Al18": 1.75}, "angles_deg": {"S193–Cl195–Al16": 122, "Cl195–S193–F178": 63, "Al18–F178–S193": 131}, "imaginary_wavenumber_per_cm": 128, "stiff_vibrations_per_cm": [1318], "bonded_neighbours_Å": {"Al16": "F103 1.80, F101 1.80, F100 1.82, F104 1.85, F102 1.88, Cl195 2.20", "Al18": "F178 1.75, F104 1.77, F105 1.83, F117 1.84, F65 1.85, F61 1.85", "F178": "Al18 1.75", "S193": "O194 1.42, Cl196 1.99", "Cl195": "Al16 2.20"}, "bader_charges_e": {"Al16": 2.63, "Al18": 2.66, "F178": -0.77, "S193": 1.95, "Cl195": -0.75}, "gap_eV": {"r²SCAN+rVV10": 0.7, "HSE06-D3(BJ)": 1.53}, "dipole_e_Å": 0.96}, {"state": "the path's end", "is": "a minimum", "energy_eV": -0.08, "lengths_Å": {"Cl195–Al16": 2.17, "S193–F178": 2.0, "S193–Cl195": 4.08, "F178–Al18": 1.8}, "stiff_vibrations_per_cm": [1329], "bonded_neighbours_Å": {"Al16": "F101 1.80, F103 1.80, F100 1.82, F104 1.87, F102 1.90, Cl195 2.17", "Al18": "F104 1.75, F178 1.80, F105 1.81, F61 1.83, F65 1.83, F117 1.84", "F178": "Al18 1.80, S193 2.00", "S193": "O194 1.42, Cl196 1.99, F178 2.00", "Cl195": "Al16 2.17"}, "bader_charges_e": {"Al16": 2.63, "Al18": 2.66, "F178": -0.71, "S193": 1.99, "Cl195": -0.79}, "gap_eV": {"r²SCAN+rVV10": 1.24, "HSE06-D3(BJ)": 2.18}, "dipole_e_Å": 0.76}, {"state": "the surface after the step", "is": "a minimum", "lengths_Å": {"Cl195–Al16": 3.8}, "bonded_neighbours_Å": {"Al16": "F102 1.73, F103 1.75, F100 1.76, F101 1.76, F104 1.77", "Al18": "F65 1.83, F117 1.84, F105 1.84, F104 1.85, F61 1.91, Cl195 2.14", "Cl195": "Al18 2.14"}, "bader_charges_e": {"Al16": 2.66, "Al18": 2.63, "Cl195": -0.81}, "gap_eV": {"r²SCAN+rVV10": 5.26, "HSE06-D3(BJ)": 6.18}, "band_edges_from_the_vacuum_eV": {"r²SCAN+rVV10": {"highest_filled": -8.69, "lowest_empty": -3.43}, "HSE06-D3(BJ)": {"highest_filled": -9.36, "lowest_empty": -3.18}}, "dipole_e_Å": -0.01, "other_bonds_since_the_reactants": "Al18–Cl195 formed"}, {"state": "the leaving gas", "is": "a molecule of SOClF", "lengths_Å": {"S193–F178": 1.61}, "stiff_vibrations_per_cm": [1303], "bonded_neighbours_Å": {"F178": "S193 1.61", "S193": "O194 1.43, F178 1.61, Cl196 2.09"}, "bader_charges_e": {"F178": -0.67, "S193": 2.21}, "homo_lumo_gap_eV": {"r²SCAN+rVV10": 5.14, "HSE06-D3(BJ)": 6.18}}]}, "structures": {"about": "Positions in Å of the reacting groups and the atoms that hold them, with the vacuum along +z. The minima and saddles are r²SCAN+rVV10's. The slab is periodic in its plane, so two bonded atoms may be printed a cell apart.", "the path's start": "Al16 10.96 3.84 14.71; Al18 10.83 0.37 14.89; F61 11.07 -0.02 13.07; F65 12.64 0.06 15.10; F100 12.70 4.10 14.43; F101 10.74 5.58 15.04; F102 10.59 4.12 12.97; F103 9.24 3.52 15.03; F104 11.23 2.09 14.45; F105 9.06 0.63 14.47; F117 10.52 -1.42 15.13; F178 10.58 0.72 16.52; S193 12.09 1.95 18.21; O194 11.08 1.58 19.15; Cl195 11.25 3.79 17.13; Cl196 13.54 2.95 19.24", "the saddle": "Al16 10.98 3.83 14.84; Al18 10.85 0.36 14.85; F61 11.06 -0.06 13.06; F65 12.66 0.06 15.12; F100 12.73 4.10 14.42; F101 10.73 5.60 15.04; F102 10.63 4.09 13.02; F103 9.22 3.51 14.99; F104 11.21 2.04 14.42; F105 9.06 0.60 14.57; F117 10.54 -1.43 15.13; F178 10.64 0.61 16.57; S193 12.08 0.55 18.21; O194 11.23 0.96 19.27; Cl195 11.31 3.51 16.99; Cl196 13.73 1.65 18.16", "the path's end": "Al16 10.98 3.83 14.87; Al18 10.86 0.34 14.83; F61 11.04 -0.07 13.06; F65 12.65 0.04 15.08; F100 12.73 4.09 14.41; F101 10.72 5.61 15.03; F102 10.63 4.08 13.03; F103 9.21 3.52 14.99; F104 11.19 2.02 14.44; F105 9.07 0.59 14.67; F117 10.55 -1.44 15.14; F178 10.74 0.52 16.62; S193 11.93 -0.40 17.94; O194 11.09 -0.39 19.09; Cl195 11.32 3.52 16.99; Cl196 13.28 1.05 18.06"}, "notes_on_the_results": {"doubts": ["The path's start lies 0.67 eV above the adsorbed complex. No path up to it was converged, so a higher saddle may lie there.", "DFT also converged a saddle 0.65 eV lower, on a proposed path that it didn't follow. That may belong to only a part of the step or lead to a poorer product, or the barrier may be that much lower.", "In the adsorbed complex, from which the barrier counts, the gas is bonded to Al31 and not to the reacting site. It binds there by 1.51 eV in r²SCAN+rVV10, so much of that value may be its release, and not the reaction's own barrier."]}, "run_times": ["search for a molecule's low forms with the learned potential OrbMol-v2, 2 runs (4 atoms): 10 to 12 s each on 8 vCPUs (AMD EPYC).", "search for the step's paths with the learned potential PET-MAD and D3(BJ) (196 atoms): 11,593 s on 16 vCPUs (AMD EPYC).", "r²SCAN+rVV10 relaxation, with the learned potential PET-MAD choosing the steps, 9 runs (192 to 196 atoms): 61 to 345 s each on 16 vCPUs (AMD EPYC, Intel Xeon).", "r²SCAN+rVV10 single point, with a search for lower electronic states, 12 runs (192 to 196 atoms): 75 to 413 s each on 16 vCPUs (AMD EPYC, Intel Xeon, Intel Xeon 6975P-C).", "r²SCAN+rVV10 relaxation of a molecule in the DFT code, with the learned potential PET-MAD choosing the steps, 3 runs (4 atoms): 16 to 17 s each on 8 vCPUs (AMD EPYC).", "r²SCAN+rVV10 single point of a molecule in the DFT code, with a search for lower electronic states, 5 runs (4 atoms): 16 to 64 s each on 8 vCPUs (AMD EPYC).", "r²SCAN+rVV10 search for saddles and their ends in the DFT code, with the learned potential PET-MAD choosing the steps (196 atoms): 4,503 s on 16 vCPUs (Intel Xeon).", "rev-vdW-DF2 single point of a molecule in the DFT code, with a search for lower electronic states, 4 runs (4 atoms): 14 to 41 s each on 8 vCPUs (AMD EPYC, AMD EPYC 9755).", "RPBE single point of a molecule in the DFT code, with a search for lower electronic states, 4 runs (4 atoms): 9 to 23 s each on 8 vCPUs (AMD EPYC, AMD EPYC 9755).", "HSE06-D3(BJ) single point of a molecule in the DFT code, with a search for lower electronic states, 4 runs (4 atoms): 20 to 52 s each on 8 vCPUs (AMD EPYC).", "rev-vdW-DF2 single point, with a search for lower electronic states, 3 runs (192 atoms): 48 to 57 s each on 16 vCPUs (AMD EPYC).", "RPBE single point, with a search for lower electronic states, 3 runs (192 atoms): 39 to 53 s each on 16 vCPUs (AMD EPYC).", "HSE06-D3(BJ) single point, with a search for lower electronic states (192 atoms): 21 s on one H100.", "rev-vdW-DF2 single points on 4 structures in the DFT code, with a search for lower electronic states (196 atoms): 539 s on 16 vCPUs (Intel Xeon 6975P-C).", "RPBE single points on 4 structures in the DFT code, with a search for lower electronic states (196 atoms): 197 s on 16 vCPUs (AMD EPYC).", "HSE06-D3(BJ) single points on 4 structures in the DFT code, with a search for lower electronic states (196 atoms): 91 s on one H100.", "r²SCAN+rVV10 force constants by finite differences in the DFT code, 5 runs (192 to 196 atoms): 898 to 2,705 s each on 16 vCPUs (AMD EPYC, AMD EPYC 9755).", "r²SCAN+rVV10 force constants by finite differences in the DFT code, 2 runs (4 atoms): 74 to 118 s each on 8 vCPUs (AMD EPYC, AMD EPYC 9755).", "search for bound states with the learned potential PET-MAD and D3(BJ) (196 atoms): 288 s on 16 vCPUs (Intel Xeon).", "HSE06-D3(BJ) single point, with a search for lower electronic states, 2 runs (192 atoms): 16 to 17 s each on one H200.", "ωB97M-V single point, with a search for lower electronic states, 2 runs (192 atoms): 45 s each on one H200.", "search for low forms with the learned potential PET-MAD and D3(BJ) (192 atoms): 3,221 s on 16 vCPUs (AMD EPYC).", "r²SCAN+rVV10 relaxation of a molecule in the DFT code, with the learned potential OrbMol-v2 choosing the steps, 2 runs (4 atoms): 31 to 32 s each on 16 vCPUs (AMD EPYC).", "ωB97M-V single point of a molecule in the DFT code, with a search for lower electronic states, 2 runs (4 atoms): 141 to 164 s each on 8 vCPUs (AMD EPYC)."]}